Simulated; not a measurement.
{"formula": "Zr4GaGe", "space_group": "P4/mcc", "property": "Bader charges", "method": {"name": "r²SCAN, with Bader's analysis of the density", "program": "our DFT code", "known_error": "In our tests on over 100 crystals, our DFT code's and VASP's mean charges of an element differed by 0.01 e in the median, and by about 0.3 e at most, in perchlorates, where our DFT code's match a calculation with all the electrons."}, "notes": ["A Bader charge is not an oxidation state: in a salt it's usually smaller, and in an alloy it also counts how the atoms share the space.", "Our own script averages the atoms' charges, and gives any maximum of the density on a bond between two like atoms of a non-metal or metalloid to those atoms.", "Electrons between the atoms, as in an electride, count as an atom's unless the density has a maximum there."], "structure": {"cell": {"a": 6.687, "c": 5.418}, "sites": [["Zr", "8m", 0.1554, 0.3458, 0], ["Ga", "2a", 0, 0, 0.25], ["Ge", "2c", 0.5, 0.5, 0.25]], "relaxed_in": "r²SCAN", "starting_structure": "a calculated one from the Alexandria database"}, "values": {"mean_charges_e": {"Zr": 0.78, "Ga": -1.54, "Ge": -1.6}, "mean_basin_volumes_Å3": {"Zr": 19.1, "Ga": 22.2, "Ge": 22.6}}, "ground_state": {"method": "r²SCAN", "program": "our DFT code", "energy_above_hull_meV_per_atom": 9, "magnetic_order": "none"}, "notes_on_the_results": {"notes": ["The remaining notes are on the crystal's structure and ground state.", "The crystal lies 9 meV per atom above another structure of this formula, one built by analogy with a form of Hf₄GaGe, in space group I422."]}, "run_times": {"this_property": ["Our DFT code, r²SCAN single point with Bader charges (12 atoms, 360 k-points): 38 s on 4 vCPUs (AMD EPYC)."]}}